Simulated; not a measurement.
{"material": "amorphous Si₀.₈Ta₀.₂O₂.₁ on InGaAs₂", "family": "amorphous insulators on silicon, germanium and other cubic channels", "design": {"channel": "InGaAs2", "host": "Si", "guest": "Ta", "share": 0.2, "nitrogen": 0}, "what": "one periodic stack of amorphous Si₀.₈Ta₀.₂O₂.₁ and InGaAs₂(001), with two interfaces", "formula": "Ga24In24Ta10As40O117Si40", "method": "A stack is periodic, with two abrupt interfaces on InGaAs₂(001), and has no native oxide, interlayer, hydrogen or fixed charge. Both of the channel's faces end in Ga and In. The insulator has just enough extra anions to take the electrons of the faces' cut bonds. The channel is an unstrained, ordered cell of eight atoms, and not a random alloy. The insulator was melted and quenched between the faces by the learned potential PET-MAD, with every mass set to 25 u, under restraints that keep the channel whole, its back bonds free of anions, the anions apart and the film unpolarised. Then r²SCAN relaxed it for up to about eight steps at one k-point, with the channel's inner planes held, and lined up the two sides by the potentials at their atoms. The insulator's edges are medians over 6 cells of the glass alone, which PET-MAD quenched and r²SCAN relaxed. They are from PBE0 with 1/ε∞ of exact exchange, in one snapshot of PET-MAD's zero-point and 300 K vibrations. The channel's edges are HSE06's at r²SCAN's lattice, with the valence edge raised as spin–orbit coupling raises r²SCAN's. The code is our DFT code, but for the channel's lattice and spin–orbit shift and the glass's ε∞, which are VASP's.", "check_against_measurements": {"summary": "This method failed its check, against internal photoemission from one group on 12 channels and photoemission from seven groups on silicon. Between channels, a change in the insulator's conduction edge over the channel's valence edge was 0.68 eV off (root mean square), where 0.5 was allowed and predicting no change gives 0.70. A change of insulator was 0.69 eV off for electrons, against 0.64, and 0.87 for holes, against 0.92. Without silica, both were about twice as far off as predicting no change. Against internal photoemission, the conduction edges of insulators other than silica lay 0.5 eV too low on silicon, on average, and 0.5 eV too high on germanium. Barriers for holes were 0.7 eV too high on average, and Al₂O₃'s and HfO₂'s on silicon 0.9 to 2.3 eV too high. Nine of the alloy channels weren't compared, SiGe among them. The channel's gap, which the barrier for electrons subtracts, is unchecked, as are the density, the permittivity and the bonds.", "properties": {}}, "caveats": ["The potential feels no long-range field, and it sets where the ions near the interface end up, and so the interface's dipole. Melting eight pairs again in r²SCAN moved their mean barriers by up to 0.7 eV, and the standard errors leave that out.", "A stack has a gap if r²SCAN gives it over 0.3 eV at its one k-point. The others are averaged in, and the mean is unsound if they are the majority.", "By our own rule, a cell is partly crystallised if its cations' strongest Bragg peak is over half a perfect crystal's. Glassy ones have 0.15 to 0.4 of it, and some lie between.", "The hybrid's gaps of these glasses can miss those of real films by about 2 eV either way. Silica's is 9.9 eV against a measured 8.9 (Afanas'ev and Stesmans, 2000)."], "this_stack": {"electron_barrier_ev": 3.015, "hole_barrier_ev": 4.709, "r2scan_gap_at_one_k_point_ev": 1.212}, "mean_of_all_stacks": {"electron_barrier_ev": 3.354, "hole_barrier_ev": 4.369, "percent_with_a_gap": 100.0}, "partly_crystallised": false, "strongest_bragg_peak_of_the_cations": 0.171, "mean_atom_of_the_channel_faces": {"bonds_to_insulator_anions": 2.188, "bonds_to_insulator_cations": 0.188, "bonds_along_the_face": 0.0, "share_with_under_four_bonds": 0.0}, "largest_force_left_ev_angstrom": 0.29, "quench_ps": 13.8, "structure_from_learned_potential": {"lattice_angstrom": [[11.782, 0.0, 0.0], [0.0, 11.782, 0.0], [0.0, 0.0, 33.963]], "sites_fractional": [["Ga", 0.0216, 0.0184, 0.426], ["In", 0.2586, 0.2527, 0.4262], ["Ga", 0.0064, 0.4987, 0.4111], ["In", 0.2198, 0.6993, 0.436], ["Ga", 0.5278, 0.0567, 0.4409], ["In", 0.8009, 0.2741, 0.443], ["Ga", 0.4717, 0.4475, 0.4378], ["In", 0.7861, 0.8221, 0.4387], ["As", 0.1261, 0.3682, 0.3771], ["As", 0.3908, 0.1183, 0.389], ["As", 0.1229, 0.8637, 0.3922], ["As", 0.3878, 0.6112, 0.3954], ["As", 0.6331, 0.375, 0.3954], ["As", 0.8932, 0.1397, 0.3882], ["As", 0.6092, 0.8876, 0.3977], ["As", 0.8759, 0.6483, 0.3899], ["Ga", 0.9995, 0.2497, 0.3416], ["In", 0.2518, 0.994, 0.3474], ["Ga", 0.0014, 0.7545, 0.3458], ["In", 0.261, 0.5096, 0.3436], ["Ga", 0.5111, 0.2562, 0.3497], ["In", 0.7491, 0.0044, 0.3488], ["Ga", 0.4994, 0.7502, 0.3503], ["In", 0.7463, 0.5041, 0.3484], ["As", 0.1151, 0.125, 0.3035], ["As", 0.385, 0.375, 0.3035], ["As", 0.1151, 0.625, 0.3035], ["As", 0.385, 0.875, 0.3035], ["As", 0.6151, 0.125, 0.3035], ["As", 0.885, 0.375, 0.3035], ["As", 0.6151, 0.625, 0.3035], ["As", 0.885, 0.875, 0.3035], ["Ga", 0.0, 0.0, 0.2602], ["In", 0.25, 0.25, 0.2602], ["Ga", 0.0, 0.5, 0.2602], ["In", 0.25, 0.75, 0.2602], ["Ga", 0.5, 0.0, 0.2602], ["In", 0.75, 0.25, 0.2602], ["Ga", 0.5, 0.5, 0.2602], ["In", 0.75, 0.75, 0.2602], ["As", 0.1151, 0.375, 0.2168], ["As", 0.385, 0.125, 0.2168], ["As", 0.1151, 0.875, 0.2168], ["As", 0.385, 0.625, 0.2168], ["As", 0.6151, 0.375, 0.2168], ["As", 0.885, 0.125, 0.2168], ["As", 0.6151, 0.875, 0.2168], ["As", 0.885, 0.625, 0.2168], ["Ga", 0.0, 0.25, 0.1734], ["In", 0.25, 0.0, 0.1734], ["Ga", 0.0, 0.75, 0.1734], ["In", 0.25, 0.5, 0.1734], ["Ga", 0.5, 0.25, 0.1734], ["In", 0.75, 0.0, 0.1734], ["Ga", 0.5, 0.75, 0.1734], ["In", 0.75, 0.5, 0.1734], ["As", 0.1151, 0.125, 0.1301], ["As", 0.385, 0.375, 0.1301], ["As", 0.1151, 0.625, 0.1301], ["As", 0.385, 0.875, 0.1301], ["As", 0.6151, 0.125, 0.1301], ["As", 0.885, 0.375, 0.1301], ["As", 0.6151, 0.625, 0.1301], ["As", 0.885, 0.875, 0.1301], ["Ga", 0.0006, 0.9967, 0.0869], ["In", 0.2479, 0.2551, 0.0858], ["Ga", 0.9985, 0.5043, 0.0894], ["In", 0.2638, 0.7396, 0.0851], ["Ga", 0.4945, 0.0052, 0.0849], ["In", 0.7583, 0.2382, 0.088], ["Ga", 0.4961, 0.5028, 0.0894], ["In", 0.7526, 0.7505, 0.0827], ["As", 0.0959, 0.375, 0.0463], ["As", 0.3945, 0.1494, 0.0394], ["As", 0.1373, 0.8895, 0.044], ["As", 0.3985, 0.615, 0.0417], ["As", 0.6196, 0.377, 0.0508], ["As", 0.8711, 0.0993, 0.0433], ["As", 0.6086, 0.8801, 0.0405], ["As", 0.9092, 0.6306, 0.0401], ["Ga", 0.9797, 0.2349, 0.0069], ["In", 0.2349, 0.0491, 0.9985], ["Ga", 0.0599, 0.7517, 0.9972], ["In", 0.2498, 0.4849, 0.0064], ["Ga", 0.5219, 0.2829, 0.9956], ["In", 0.6882, 0.0358, 0.9909], ["Ga", 0.5228, 0.7858, 0.9815], ["In", 0.7993, 0.4501, 0.0159], ["Si", 0.837, 0.0098, 0.4912], ["Si", 0.2606, 0.8424, 0.7883], ["O", 0.4204, 0.6127, 0.6305], ["O", 0.4231, 0.2943, 0.6416], ["O", 0.7289, 0.1706, 0.9038], ["O", 0.8581, 0.8406, 0.8997], ["Si", 0.5625, 0.8494, 0.6539], ["O", 0.3413, 0.9116, 0.759], ["O", 0.3136, 0.7537, 0.4859], ["O", 0.8828, 0.6546, 0.6797], ["O", 0.5413, 0.9283, 0.9558], ["O", 0.8821, 0.2518, 0.7451], ["O", 0.3048, 0.6915, 0.5701], ["Si", 0.9582, 0.3646, 0.7498], ["Si", 0.7359, 0.6504, 0.842], ["O", 0.2068, 0.07, 0.6054], ["Si", 0.779, 0.9712, 0.6698], ["Si", 0.4826, 0.2447, 0.8277], ["O", 0.5341, 0.7184, 0.5406], ["Si", 0.0756, 0.0426, 0.6133], ["Si", 0.4283, 0.3467, 0.6861], ["O", 0.4693, 0.2157, 0.7818], ["O", 0.9164, 0.5496, 0.9355], ["Ta", 0.0479, 0.889, 0.8413], ["O", 0.4983, 0.0787, 0.5013], ["O", 0.9485, 0.7001, 0.6081], ["Si", 0.9986, 0.5127, 0.4861], ["O", 0.7116, 0.3364, 0.4926], ["O", 0.9859, 0.3954, 0.7959], ["O", 0.5882, 0.1684, 0.8427], ["Ta", 0.7535, 0.6184, 0.9426], ["O", 0.7436, 0.7348, 0.559], ["O", 0.284, 0.0942, 0.5078], ["Ta", 0.3649, 0.9761, 0.7056], ["Si", 0.4418, 0.988, 0.9289], ["O", 0.3719, 0.7707, 0.9689], ["O", 0.5171, 0.2721, 0.7103], ["O", 0.4447, 0.5038, 0.4882], ["O", 0.8573, 0.5151, 0.576], ["Ta", 0.6169, 0.2232, 0.5078], ["O", 0.4085, 0.1276, 0.5744], ["O", 0.048, 0.8008, 0.6687], ["O", 0.0196, 0.6388, 0.7637], ["O", 0.1734, 0.6577, 0.9754], ["Ta", 0.3851, 0.771, 0.5327], ["O", 0.0104, 0.9365, 0.7289], ["Si", 0.8826, 0.9197, 0.7459], ["O", 0.6881, 0.9815, 0.8693], ["O", 0.2271, 0.5114, 0.6021], ["Si", 0.288, 0.6822, 0.9487], ["O", 0.9031, 0.9571, 0.8422], ["O", 0.0131, 0.7382, 0.8333], ["O", 0.0232, 0.4771, 0.8689], ["O", 0.0335, 0.3971, 0.5979], ["O", 0.8456, 0.8667, 0.644], ["Si", 0.0798, 0.9212, 0.6888], ["O", 0.7309, 0.7889, 0.8388], ["Si", 0.1536, 0.6055, 0.7693], ["Si", 0.412, 0.4532, 0.9243], ["Si", 0.1613, 0.3475, 0.5093], ["O", 0.8813, 0.4434, 0.6501], ["Si", 0.8989, 0.4131, 0.6045], ["O", 0.4983, 0.5215, 0.8948], ["O", 0.6997, 0.1491, 0.5481], ["O", 0.4242, 0.5016, 0.5642], ["O", 0.3309, 0.036, 0.9496], ["O", 0.9927, 0.1347, 0.5926], ["O", 0.8173, 0.748, 0.9672], ["O", 0.3092, 0.8158, 0.832], ["O", 0.5834, 0.73, 0.6778], ["Si", 0.8034, 0.141, 0.738], ["O", 0.4998, 0.3143, 0.5291], ["Si", 0.5806, 0.4617, 0.8628], ["O", 0.3624, 0.2169, 0.8493], ["Si", 0.8773, 0.8603, 0.9474], ["O", 0.6413, 0.9537, 0.6643], ["Si", 0.9273, 0.7574, 0.6514], ["Ta", 0.8862, 0.6666, 0.5583], ["O", 0.3239, 0.3968, 0.8932], ["O", 0.0832, 0.3404, 0.7306], ["O", 0.0767, 0.386, 0.9386], ["O", 0.3398, 0.5521, 0.9478], ["O", 0.7853, 0.0568, 0.6231], ["O", 0.2838, 0.3712, 0.5293], ["Si", 0.7894, 0.8942, 0.8629], ["O", 0.1602, 0.9039, 0.8796], ["O", 0.7032, 0.5271, 0.682], ["O", 0.2132, 0.9254, 0.6972], ["O", 0.5722, 0.8204, 0.6068], ["O", 0.8877, 0.8154, 0.777], ["Si", 0.0823, 0.4311, 0.8287], ["O", 0.9254, 0.9377, 0.4608], ["O", 0.1701, 0.3533, 0.4629], ["O", 0.9132, 0.6009, 0.5069], ["Si", 0.1645, 0.2816, 0.948], ["O", 0.8597, 0.3102, 0.9809], ["O", 0.4873, 0.0585, 0.7281], ["O", 0.0096, 0.8439, 0.9575], ["O", 0.8493, 0.0391, 0.7668], ["O", 0.6486, 0.2094, 0.9729], ["O", 0.6104, 0.675, 0.9575], ["Si", 0.9758, 0.445, 0.913], ["Si", 0.2872, 0.8372, 0.8786], ["O", 0.6344, 0.1613, 0.4544], ["O", 0.2156, 0.2892, 0.6149], ["O", 0.5131, 0.378, 0.8331], ["O", 0.1121, 0.2221, 0.5224], ["O", 0.8913, 0.4672, 0.7263], ["O", 0.9728, 0.7936, 0.5348], ["O", 0.3015, 0.349, 0.7055], ["Si", 0.3453, 0.5733, 0.594], ["O", 0.1401, 0.9167, 0.7979], ["Si", 0.3948, 0.061, 0.5324], ["O", 0.4349, 0.8826, 0.6686], ["Si", 0.1522, 0.4101, 0.6204], ["Si", 0.935, 0.6977, 0.7943], ["O", 0.4147, 0.3086, 0.4456], ["O", 0.1021, 0.1796, 0.9746], ["O", 0.3361, 0.1006, 0.67], ["O", 0.8371, 0.6167, 0.8114], ["Si", 0.1809, 0.4145, 0.7093], ["O", 0.3963, 0.9038, 0.8937], ["Si", 0.4124, 0.422, 0.5249], ["O", 0.2658, 0.3349, 0.9732], ["O", 0.5166, 0.0868, 0.9074], ["O", 0.0689, 0.4472, 0.5201], ["Si", 0.6298, 0.101, 0.8814], ["Si", 0.5403, 0.1781, 0.7435], ["O", 0.1699, 0.3294, 0.8394], ["O", 0.883, 0.3431, 0.9056], ["O", 0.3853, 0.9249, 0.5433], ["O", 0.6668, 0.3848, 0.8891], ["O", 0.852, 0.1416, 0.4832], ["O", 0.0488, 0.0265, 0.6595], ["O", 0.482, 0.3716, 0.9533], ["O", 0.0438, 0.924, 0.5911], ["Si", 0.619, 0.7177, 0.5792], ["O", 0.0836, 0.5825, 0.4542], ["O", 0.1336, 0.4418, 0.6658], ["Ta", 0.5673, 0.583, 0.6582], ["O", 0.6307, 0.6042, 0.606], ["O", 0.9302, 0.4298, 0.4546], ["O", 0.2251, 0.7219, 0.7698], ["O", 0.7937, 0.8917, 0.7119], ["O", 0.8812, 0.9987, 0.5398], ["O", 0.8305, 0.2964, 0.594], ["O", 0.6328, 0.5625, 0.8343], ["O", 0.7268, 0.9306, 0.4846], ["O", 0.48, 0.4738, 0.6855], ["O", 0.1275, 0.1041, 0.4543], ["Si", 0.1482, 0.1032, 0.5018], ["Si", 0.8417, 0.5237, 0.6859], ["Ta", 0.8322, 0.1393, 0.5825], ["O", 0.2622, 0.7227, 0.9035], ["O", 0.0928, 0.9885, 0.5195], ["Ta", 0.7469, 0.3093, 0.9317], ["O", 0.2008, 0.2214, 0.9065], ["O", 0.7165, 0.465, 0.9586], ["O", 0.7568, 0.6287, 0.8884], ["O", 0.8084, 0.095, 0.6927], ["Si", 0.265, 0.2902, 0.8715], ["O", 0.6746, 0.1709, 0.7508], ["Si", 0.001, 0.9216, 0.5464], ["O", 0.8189, 0.9779, 0.9574], ["O", 0.1599, 0.5324, 0.8095], ["O", 0.1979, 0.5335, 0.7322], ["Ta", 0.3259, 0.1755, 0.6206]]}, "structure_after_r2scan": {"lattice_angstrom": [[11.782, 0.0, 0.0], [0.0, 11.782, 0.0], [0.0, 0.0, 33.963]], "sites_fractional": [["Ga", 0.0047, 0.9996, 0.4288], ["In", 0.2494, 0.25, 0.4189], ["Ga", 0.0115, 0.4967, 0.413], ["In", 0.2168, 0.6965, 0.4371], ["Ga", 0.5181, 0.0433, 0.4411], ["In", 0.8005, 0.2966, 0.4377], ["Ga", 0.4694, 0.4655, 0.4348], ["In", 0.7769, 0.7852, 0.438], ["As", 0.1211, 0.3725, 0.3739], ["As", 0.3855, 0.105, 0.3899], ["As", 0.1137, 0.8557, 0.3929], ["As", 0.3887, 0.6265, 0.3944], ["As", 0.6315, 0.3813, 0.3958], ["As", 0.8893, 0.1362, 0.3922], ["As", 0.6132, 0.8842, 0.3983], ["As", 0.8787, 0.6385, 0.3896], ["Ga", 0.9937, 0.2444, 0.3427], ["In", 0.2443, 0.9867, 0.3477], ["Ga", 0.9994, 0.7505, 0.3448], ["In", 0.2656, 0.5128, 0.3442], ["Ga", 0.5024, 0.2538, 0.3536], ["In", 0.7478, 0.0039, 0.3495], ["Ga", 0.5013, 0.7562, 0.3494], ["In", 0.747, 0.5011, 0.3468], ["As", 0.1151, 0.125, 0.3035], ["As", 0.385, 0.375, 0.3035], ["As", 0.1151, 0.625, 0.3035], ["As", 0.385, 0.875, 0.3035], ["As", 0.6151, 0.125, 0.3035], ["As", 0.885, 0.375, 0.3035], ["As", 0.6151, 0.625, 0.3035], ["As", 0.885, 0.875, 0.3035], ["Ga", 0.0, 0.0, 0.2602], ["In", 0.25, 0.25, 0.2602], ["Ga", 0.0, 0.5, 0.2602], ["In", 0.25, 0.75, 0.2602], ["Ga", 0.5, 0.0, 0.2602], ["In", 0.75, 0.25, 0.2602], ["Ga", 0.5, 0.5, 0.2602], ["In", 0.75, 0.75, 0.2602], ["As", 0.1151, 0.375, 0.2168], ["As", 0.385, 0.125, 0.2168], ["As", 0.1151, 0.875, 0.2168], ["As", 0.385, 0.625, 0.2168], ["As", 0.6151, 0.375, 0.2168], ["As", 0.885, 0.125, 0.2168], ["As", 0.6151, 0.875, 0.2168], ["As", 0.885, 0.625, 0.2168], ["Ga", 0.0, 0.25, 0.1734], ["In", 0.25, 0.0, 0.1734], ["Ga", 0.0, 0.75, 0.1734], ["In", 0.25, 0.5, 0.1734], ["Ga", 0.5, 0.25, 0.1734], ["In", 0.75, 0.0, 0.1734], ["Ga", 0.5, 0.75, 0.1734], ["In", 0.75, 0.5, 0.1734], ["As", 0.1151, 0.125, 0.1301], ["As", 0.385, 0.375, 0.1301], ["As", 0.1151, 0.625, 0.1301], ["As", 0.385, 0.875, 0.1301], ["As", 0.6151, 0.125, 0.1301], ["As", 0.885, 0.375, 0.1301], ["As", 0.6151, 0.625, 0.1301], ["As", 0.885, 0.875, 0.1301], ["Ga", 0.9995, 0.9965, 0.0865], ["In", 0.2477, 0.2545, 0.0858], ["Ga", 0.997, 0.5053, 0.0893], ["In", 0.262, 0.7419, 0.0846], ["Ga", 0.4944, 0.0041, 0.0846], ["In", 0.7542, 0.241, 0.0879], ["Ga", 0.4952, 0.5035, 0.089], ["In", 0.751, 0.7517, 0.0826], ["As", 0.0923, 0.3722, 0.0469], ["As", 0.3926, 0.1459, 0.0391], ["As", 0.1315, 0.886, 0.0426], ["As", 0.3963, 0.6156, 0.0414], ["As", 0.6134, 0.3758, 0.0495], ["As", 0.8658, 0.0983, 0.0438], ["As", 0.6041, 0.8756, 0.0401], ["As", 0.9058, 0.6295, 0.0401], ["Ga", 0.9733, 0.2346, 0.0073], ["In", 0.2318, 0.044, 0.9984], ["Ga", 0.0534, 0.7445, 0.9964], ["In", 0.244, 0.4844, 0.0073], ["Ga", 0.5152, 0.278, 0.9945], ["In", 0.6881, 0.0319, 0.9917], ["Ga", 0.5176, 0.7797, 0.9807], ["In", 0.7935, 0.4503, 0.0154], ["Si", 0.8092, 0.9562, 0.4955], ["Si", 0.2592, 0.8093, 0.7872], ["O", 0.4107, 0.5682, 0.6298], ["O", 0.4052, 0.2733, 0.6401], ["O", 0.7182, 0.1669, 0.9032], ["O", 0.842, 0.8303, 0.9001], ["Si", 0.5522, 0.812, 0.6561], ["O", 0.3388, 0.8713, 0.756], ["O", 0.3217, 0.732, 0.486], ["O", 0.8736, 0.6256, 0.6825], ["O", 0.5362, 0.9201, 0.9545], ["O", 0.8676, 0.224, 0.7463], ["O", 0.307, 0.6559, 0.5687], ["Si", 0.9449, 0.3362, 0.7504], ["Si", 0.7271, 0.6431, 0.8401], ["O", 0.1972, 0.041, 0.6069], ["Si", 0.7685, 0.938, 0.6721], ["Si", 0.4753, 0.2371, 0.8269], ["O", 0.5375, 0.681, 0.5421], ["Si", 0.0637, 0.0204, 0.6136], ["Si", 0.4125, 0.316, 0.6856], ["O", 0.456, 0.2063, 0.7812], ["O", 0.9097, 0.5401, 0.934], ["Ta", 0.0429, 0.8648, 0.8381], ["O", 0.5043, 0.043, 0.5003], ["O", 0.9535, 0.6715, 0.6126], ["Si", 0.0119, 0.4891, 0.489], ["O", 0.7419, 0.3058, 0.495], ["O", 0.9771, 0.3648, 0.7963], ["O", 0.5818, 0.1612, 0.841], ["Ta", 0.7479, 0.6128, 0.9404], ["O", 0.7449, 0.7052, 0.5654], ["O", 0.2859, 0.045, 0.5054], ["Ta", 0.358, 0.948, 0.7046], ["Si", 0.4365, 0.9792, 0.9278], ["O", 0.3657, 0.7653, 0.9685], ["O", 0.5032, 0.237, 0.7072], ["O", 0.4501, 0.4853, 0.4883], ["O", 0.8447, 0.4891, 0.5817], ["Ta", 0.6399, 0.1919, 0.5036], ["O", 0.4019, 0.1025, 0.5713], ["O", 0.0323, 0.7845, 0.6755], ["O", 0.0153, 0.6148, 0.7641], ["O", 0.1696, 0.6504, 0.9753], ["Ta", 0.3909, 0.7402, 0.5333], ["O", 0.0027, 0.9384, 0.7312], ["Si", 0.8791, 0.9029, 0.7481], ["O", 0.6868, 0.9779, 0.8665], ["O", 0.2184, 0.4766, 0.5976], ["Si", 0.2842, 0.674, 0.9485], ["O", 0.9033, 0.9418, 0.8426], ["O", 0.0114, 0.7109, 0.8354], ["O", 0.0122, 0.4588, 0.8676], ["O", 0.0209, 0.3676, 0.5984], ["O", 0.8312, 0.8319, 0.6456], ["Si", 0.0674, 0.9102, 0.6909], ["O", 0.7253, 0.7816, 0.8367], ["Si", 0.1478, 0.5747, 0.7687], ["Si", 0.4048, 0.4461, 0.9231], ["Si", 0.1669, 0.3096, 0.5073], ["O", 0.8799, 0.4129, 0.6544], ["Si", 0.8882, 0.3838, 0.6083], ["O", 0.4887, 0.5145, 0.8929], ["O", 0.6872, 0.1239, 0.5546], ["O", 0.4208, 0.4585, 0.5633], ["O", 0.3295, 0.0303, 0.95], ["O", 0.9806, 0.1103, 0.5922], ["O", 0.8132, 0.7379, 0.9677], ["O", 0.3105, 0.7937, 0.8312], ["O", 0.5682, 0.6921, 0.68], ["Si", 0.7857, 0.1152, 0.7401], ["O", 0.5159, 0.2877, 0.5214], ["Si", 0.5731, 0.4557, 0.8613], ["O", 0.3583, 0.2098, 0.8504], ["Si", 0.8713, 0.8505, 0.9471], ["O", 0.6309, 0.9139, 0.6695], ["Si", 0.9198, 0.7298, 0.655], ["Ta", 0.8875, 0.6377, 0.5632], ["O", 0.3121, 0.3922, 0.8927], ["O", 0.0667, 0.3133, 0.7287], ["O", 0.0715, 0.379, 0.9384], ["O", 0.3388, 0.5452, 0.9483], ["O", 0.7741, 0.0228, 0.6271], ["O", 0.2976, 0.3307, 0.5197], ["Si", 0.7843, 0.8858, 0.8617], ["O", 0.1547, 0.8855, 0.8759], ["O", 0.6933, 0.4934, 0.683], ["O", 0.2018, 0.9162, 0.6978], ["O", 0.5671, 0.7852, 0.6092], ["O", 0.9035, 0.8029, 0.7803], ["Si", 0.0717, 0.4052, 0.8289], ["O", 0.905, 0.9183, 0.4616], ["O", 0.1482, 0.3079, 0.4614], ["O", 0.927, 0.5672, 0.5142], ["Si", 0.161, 0.2773, 0.9494], ["O", 0.8523, 0.3092, 0.9817], ["O", 0.4698, 0.0335, 0.7317], ["O", 0.0048, 0.8328, 0.9554], ["O", 0.828, 0.0141, 0.7698], ["O", 0.6448, 0.2052, 0.9731], ["O", 0.6057, 0.6719, 0.9547], ["Si", 0.968, 0.4328, 0.9126], ["Si", 0.2832, 0.8222, 0.877], ["O", 0.5994, 0.1729, 0.4492], ["O", 0.2041, 0.2567, 0.6115], ["O", 0.5067, 0.3702, 0.8319], ["O", 0.1263, 0.1865, 0.5255], ["O", 0.876, 0.4414, 0.7297], ["O", 0.9665, 0.7666, 0.538], ["O", 0.2879, 0.3128, 0.7068], ["Si", 0.3404, 0.5342, 0.5912], ["O", 0.1388, 0.8828, 0.7948], ["Si", 0.3993, 0.0262, 0.5308], ["O", 0.4237, 0.8471, 0.6691], ["Si", 0.144, 0.3782, 0.6179], ["Si", 0.9352, 0.6765, 0.7953], ["O", 0.3917, 0.3441, 0.4217], ["O", 0.0981, 0.1774, 0.9765], ["O", 0.3442, 0.0689, 0.6657], ["O", 0.8274, 0.6048, 0.8096], ["Si", 0.1691, 0.383, 0.7081], ["O", 0.3866, 0.8955, 0.893], ["Si", 0.4229, 0.3898, 0.5212], ["O", 0.262, 0.3336, 0.974], ["O", 0.511, 0.076, 0.9052], ["O", 0.0844, 0.4156, 0.5206], ["Si", 0.6241, 0.0943, 0.8797], ["Si", 0.524, 0.1551, 0.744], ["O", 0.1582, 0.3048, 0.8414], ["O", 0.8764, 0.3293, 0.9067], ["O", 0.396, 0.893, 0.5465], ["O", 0.6625, 0.3833, 0.8879], ["O", 0.7644, 0.0794, 0.4856], ["O", 0.0338, 0.0096, 0.6599], ["O", 0.4787, 0.3614, 0.9501], ["O", 0.0299, 0.8992, 0.594], ["Si", 0.6174, 0.6832, 0.5815], ["O", 0.0922, 0.5667, 0.4578], ["O", 0.133, 0.4115, 0.6636], ["Ta", 0.5549, 0.5464, 0.6594], ["O", 0.6222, 0.569, 0.6081], ["O", 0.9354, 0.4215, 0.4554], ["O", 0.2262, 0.6855, 0.7709], ["O", 0.7967, 0.8597, 0.7142], ["O", 0.8709, 0.9701, 0.5411], ["O", 0.8172, 0.2677, 0.6003], ["O", 0.6218, 0.558, 0.8325], ["O", 0.7267, 0.8475, 0.4929], ["O", 0.4661, 0.4423, 0.6886], ["O", 0.1148, 0.07, 0.4574], ["Si", 0.15, 0.0666, 0.503], ["Si", 0.8311, 0.495, 0.6882], ["Ta", 0.8164, 0.1111, 0.5868], ["O", 0.2588, 0.7101, 0.9031], ["O", 0.0883, 0.9581, 0.5232], ["Ta", 0.7368, 0.305, 0.9317], ["O", 0.201, 0.2116, 0.9094], ["O", 0.7092, 0.462, 0.9584], ["O", 0.7511, 0.6197, 0.886], ["O", 0.7905, 0.0632, 0.6958], ["Si", 0.259, 0.2791, 0.873], ["O", 0.6578, 0.1485, 0.7523], ["Si", 0.9917, 0.8956, 0.5487], ["O", 0.8171, 0.9691, 0.9585], ["O", 0.152, 0.5017, 0.8087], ["O", 0.1865, 0.5018, 0.7312], ["Ta", 0.3193, 0.1465, 0.6175]]}, "definitions": "The barrier for holes is the channel's valence edge less the insulator's, and that for electrons is the insulator's conduction edge less the channel's. By our own rule, the glass's valence edge passes over one filled level for every 20 anions, which in oxides usually puts it 0.2 to 0.7 eV under the highest, and with nitrogen can put it further. Its conduction edge passes over up to as many empty levels that are spread over fewer than ten atoms.", "run_times": ["r²SCAN and HSE06 on the channel's crystal in our DFT code (8 atoms): 279 s on 16 vCPUs (AMD EPYC).", "melt, quench and vibrations of the glass with PET-MAD, 6 runs (124 atoms): 1,035 to 2,204 s each on 4 vCPUs (AMD EPYC, Intel Xeon).", "r²SCAN relaxation of the glass in our DFT code, 6 runs (124 atoms): 179 to 843 s each on 16 vCPUs (AMD EPYC).", "levels of the glass in our DFT code, once with HSE06 and twice with dielectric-dependent PBE0, 6 runs (124 atoms): 319 to 1,192 s each on 16 vCPUs (AMD EPYC, Intel Xeon).", "melt and quench of the insulator on the channel with PET-MAD, 10 runs (255 atoms): 562 to 2,476 s each on 16 vCPUs (AMD EPYC, Intel Xeon).", "r²SCAN relaxation of the stack in our DFT code, 10 runs (255 atoms): 266 to 487 s each on 16 vCPUs (AMD EPYC, Intel Xeon)."]}